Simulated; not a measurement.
{"formula": "In2AlN3", "space_group": "Cmc2_1", "property": "phonon spectrum", "method": {"name": "harmonic phonons by finite displacements in r²SCAN", "program": "The DFT code for the forces and phonopy 4.13 for the interpolation, with our own scripts for the force constants and sums", "known_error": "In our tests of r²SCAN on insulators without moments, the highest optical frequency at Γ, without any longitudinal shift, was typically 1.3% from the measured one (91 crystals) and the entropy at 298 K 1.2% (62), with nine in ten within about 6 and 4%, but one soft polar mode was 30% too low."}, "notes": ["The force constants are from frozen waves at 6 distinct wavevectors, on a superlattice that is at least 10 Å across.", "The LO–TO splitting is from Born charges and ε∞ found by perturbation theory with r²SCAN.", "The optical frequencies at Γ are without the shift of the longitudinal modes.", "The sums over the modes are given whether or not the crystal survives to each temperature, and leave out anharmonicity and thermal expansion.", "An instability between the calculated wavevectors could be missed, as could a weak one to a uniform strain.", "The Debye temperature is that of a Debye spectrum with the same mean frequency, and can lie far from the usual one, which rests on the sound waves.", "The dispersion's lines are in the reciprocal axes of the conventional cell, and run from Γ up to the wave that doubles the primitive cell. A point with * is interpolated, which is least sure for the lowest branches, and can make a real mode imaginary. At ζ = 0 the longitudinal modes have their shift for that direction.", "Wavevectors q are in the reciprocal axes of the conventional cell.", "The remaining notes are on the crystal's structure and ground state.", "The gap in r²SCAN is typically 20 to 30% too narrow, by our tests."], "structure": {"cell": {"a": 10.206, "b": 5.874, "c": 5.442}, "sites": [["In", "8b", 0.1619, 0.1736, 0], ["Al", "4a", 0, 0.341, 0.4976], ["N", "4a", 0, 0.3681, 0.1487], ["N", "8b", 0.1512, 0.1817, 0.601]], "relaxed_in": "r²SCAN", "starting_structure": "a calculated one from the Alexandria database"}, "values": {"has_imaginary_modes": false, "highest_frequency_cm-1": 753, "optical_frequencies_at_gamma_cm-1": [106, 110, 141, 141, 162, 166, 187, 187, 188, 263, 308, 319, 345, 372, 426, 482, 484, 502, 524, 530, 534, 536, 542, 550, 552, 587, 621, 660, 667, 671, 679, 691, 696], "highest_longitudinal_frequency_at_gamma_cm-1": 753, "frequencies_at_zone_boundary_cm-1": {"q = (0, 0, 1/2)": [77, 77, 83, 83, 102, 102, 134, 134, 185, 185, 189, 189, 288, 288, 344, 344, 387, 387, 468, 468, 528, 528, 536, 536, 552, 552, 556, 556, 625, 625, 665, 665, 671, 671, 726, 726], "q = (1, 0, 0)": [83, 88, 113, 115, 118, 130, 136, 143, 162, 171, 179, 190, 272, 306, 323, 345, 387, 410, 458, 486, 506, 518, 518, 523, 549, 550, 559, 582, 596, 629, 663, 664, 689, 697, 720, 723], "q = (1/2, 1/2, 0)": [94, 95, 97, 102, 112, 139, 147, 153, 163, 172, 173, 179, 279, 295, 334, 355, 373, 399, 470, 485, 497, 502, 533, 540, 546, 556, 561, 573, 581, 648, 665, 677, 679, 687, 716, 722], "q = (1/2, 1/2, 1/2)": [104, 104, 108, 108, 116, 116, 133, 133, 164, 164, 187, 187, 292, 292, 350, 350, 386, 386, 485, 485, 505, 505, 518, 518, 557, 557, 568, 568, 630, 630, 669, 669, 683, 683, 717, 717], "q = (1, 0, 1/2)": [105, 105, 106, 106, 114, 114, 148, 148, 153, 153, 186, 186, 302, 302, 338, 338, 389, 389, 478, 478, 513, 513, 520, 520, 558, 558, 569, 569, 622, 622, 669, 669, 685, 685, 720, 720]}, "dispersion_cm-1": {"(ζ, 0, 0)": {"ζ = 0": [0, 0, 0, 106, 110, 141, 141, 162, 166, 187, 187, 188, 263, 308, 335, 345, 371, 426, 482, 484, 507, 524, 530, 534, 539, 542, 550, 587, 606, 621, 660, 667, 679, 691, 696, 753], "ζ = 1/2*": [54, 56, 103, 120, 124, 133, 137, 140, 166, 168, 180, 189, 267, 314, 323, 346, 379, 417, 469, 496, 507, 509, 521, 529, 545, 551, 552, 588, 598, 626, 659, 668, 687, 697, 697, 744], "ζ = 1": [83, 88, 113, 115, 118, 130, 136, 143, 162, 171, 179, 190, 272, 306, 323, 345, 387, 410, 458, 486, 506, 518, 518, 523, 549, 550, 559, 582, 596, 629, 663, 664, 689, 697, 720, 723]}, "(0, ζ, 0)": {"ζ = 0": [0, 0, 0, 106, 110, 141, 141, 163, 166, 187, 187, 188, 263, 319, 319, 345, 371, 427, 482, 484, 502, 530, 534, 535, 542, 549, 552, 574, 587, 651, 660, 671, 679, 684, 691, 745], "ζ = 1/2*": [81, 87, 93, 109, 117, 137, 149, 149, 153, 177, 179, 187, 279, 303, 328, 355, 371, 400, 467, 485, 499, 504, 533, 542, 544, 555, 559, 575, 580, 651, 664, 670, 686, 691, 706, 726], "ζ = 1": [83, 88, 113, 115, 118, 130, 136, 143, 162, 171, 179, 190, 272, 306, 323, 345, 387, 410, 458, 486, 506, 518, 518, 523, 549, 550, 559, 582, 596, 629, 663, 664, 689, 697, 720, 723]}, "(0, 0, ζ)": {"ζ = 0": [0, 0, 0, 106, 110, 141, 141, 162, 166, 187, 187, 188, 278, 308, 319, 345, 372, 426, 484, 502, 524, 524, 530, 535, 542, 550, 552, 564, 621, 622, 660, 667, 671, 679, 696, 750], "ζ = 1/4*": [49, 50, 94, 96, 105, 117, 122, 153, 177, 178, 184, 192, 275, 310, 329, 348, 378, 407, 474, 485, 526, 526, 530, 539, 549, 550, 555, 560, 623, 625, 661, 668, 669, 676, 705, 744], "ζ = 1/2": [77, 77, 83, 83, 102, 102, 134, 134, 185, 185, 189, 189, 288, 288, 344, 344, 387, 387, 468, 468, 528, 528, 536, 536, 552, 552, 556, 556, 625, 625, 665, 665, 671, 671, 726, 726]}}, "density_of_states": {"bin_width_cm-1": 40, "percent_of_modes": [0, 2, 12, 10, 9, 0, 2, 4, 5, 4, 1, 3, 8, 12, 5, 3, 9, 6, 2]}, "mean_frequency_cm-1": 397, "mean_frequency_by_element_cm-1": {"In": 162, "Al": 421, "N": 546}, "debye_temperature_of_the_mean_frequency_K": 762, "widest_gap_cm-1": 60, "branch_groups": [{"branches": 12, "range_cm-1": [0, 203], "kinetic_energy_percent": {"In": 90}}, {"branches": 4, "range_cm-1": [263, 357], "kinetic_energy_percent": {"Al": 61, "N": 25, "In": 14}}, {"branches": 2, "range_cm-1": [370, 427], "kinetic_energy_percent": {"Al": 63, "N": 28}}, {"branches": 12, "range_cm-1": [458, 653], "kinetic_energy_percent": {"N": 90}}, {"branches": 6, "range_cm-1": [659, 753], "kinetic_energy_percent": {"N": 81, "Al": 18}}], "zero_point_energy_meV_per_atom": 73.9, "vibrational_free_energy_meV_per_atom": {"50 K": 74, "100 K": 72, "200 K": 64, "298 K": 48, "600 K": -33, "1000 K": -195}, "vibrational_entropy_J_per_K_mol_atoms": {"50 K": 1.3, "100 K": 4.7, "200 K": 11.8, "298 K": 18.1, "600 K": 32.6, "1000 K": 44.6}, "isochoric_heat_capacity_J_per_K_mol_atoms": {"50 K": 3.0, "100 K": 7.2, "200 K": 13.7, "298 K": 18.0, "600 K": 22.7, "1000 K": 24.1}, "isochoric_specific_heat_at_298_K_J_per_g_K": 0.361, "mean_on_site_force_constant_N_per_m": {"In": 242, "Al": 325, "N": 262}, "rms_displacement_along_one_axis_at_298_K_Å": {"In": 0.067, "Al": 0.062, "N": 0.07}, "rms_displacement_along_one_axis_at_0_K_Å": {"In": 0.034, "Al": 0.043, "N": 0.051}, "rms_displacement_by_axis_at_298_K_Å": {"In": {"a": 0.065, "b": 0.066, "c": 0.07}, "Al": {"a": 0.061, "b": 0.061, "c": 0.063}, "N": {"a": 0.068, "b": 0.069, "c": 0.072}}}, "ground_state": {"method": "r²SCAN", "program": "dft", "energy_above_hull_meV_per_atom": 12, "magnetic_order": "none"}, "notes_on_the_results": {"notes": ["The zone's boundary is listed only where a wave doubles the cell. The softest mode there has 89% of its kinetic energy on In. In moves furthest."]}, "run_times": {"this_property": ["r²SCAN single point, 77 runs: from 14 s (12 atoms, 192 k-points) to 3.7 min (24 atoms, 96 k-points) on 4 vCPUs, summing to 74 min.", "r²SCAN single point, 4 runs: from 9 s (12 atoms, 192 k-points) to 24 s (24 atoms, 96 k-points) on 16 vCPUs, summing to 63 s.", "r²SCAN single point, 8 runs (24 atoms, 96 k-points): 3 s each on one H100 GPU, summing to 24 s.", "r²SCAN DFPT permittivity and Born charges with their ground state (12 atoms, 144 k-points, 576-point k-mesh for the density and further k-points of its own for the field's response): 1.9 min on 16 vCPUs (AMD EPYC).", "phonopy, phonon spectrum and thermal properties from given force constants (12 atoms): 4 s on 4 vCPUs (AMD EPYC).", "phonopy, phonon density of states from given force constants (12 atoms): 2 s on 4 vCPUs (AMD EPYC).", "phonopy, phonon dispersion from given force constants (12 atoms): 2 s on 4 vCPUs (AMD EPYC).", "Together these used 5.7 vCPU-hours and 24 s of an H100."]}}